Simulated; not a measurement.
{"formula": "HfTiMoAu", "space_group": "P4mm", "property": "optical response and colour of a metal", "method": {"name": "r²SCAN", "program": "dft", "known_error": "In our tests on 21 metals, its reflectance near 633 nm missed the measured one by 4 percentage points in the median, but by 19 to 28 in copper, TiN and AuAl₂, and in an earlier test by 38 in VN."}, "notes": ["The spectrum is that of independent particles, without local fields or spin–orbit coupling. The free electrons' damping isn't calculated, but taken as 0.1 eV. The transitions between bands are smeared by 0.1 eV, and their lifetimes, which would smooth peaks and dips, are left out.", "A reflectance is a flat surface's at normal incidence, and the colour is that of its mirror reflection in daylight. They and ε are means over polarisations. The film is free-standing and has that mean ε, and the sunlight is AM1.5G. The sphere is far smaller than the wavelength, and a value for a range is a mean over photon energy.", "r²SCAN puts the filled d bands of Au too high, so any transitions from them begin too low, in a true metal by some tenths of an eV.", "The lowest plasmon is taken as the first energy at which ε₁ rises through zero with an ε₂ under 2, or under 5 if that zero is sharp. The strongest peak of energy loss can lie far higher. Over 8 eV ε₁ often grazes zero, so the plasmon can be many eV wide, and another zero could have counted. Its energy hasn't been tested against measurement."], "values": {"unscreened_plasma_energy_of_free_electrons_eV": 4.55, "least_unscreened_plasma_energy_over_polarisations_eV": 4.32, "polarisation_of_plasmon_and_onset": "none, as they are those of the mean ε", "lowest_plasmon_eV": 13.13, "interband_onset_eV": null, "reflectance_percent": {"450 nm": 53, "550 nm": 56, "633 nm": 51, "650 nm": 51}, "permittivity_at_633_nm": {"ε1": 8.5, "ε2": 22}, "interband_ε2": {"0.5 eV": 67, "0.75 eV": 31, "1 eV": 29, "1.25 eV": 26, "1.5 eV": 19, "2 eV": 23, "3 eV": 19, "5 eV": 8.9}, "colour_CIELAB": {"L*": 79, "a*": -2, "b*": 1, "C*": 3}, "sunlight_absorbed_by_an_opaque_piece_percent": 43, "daylight_through_a_10_nm_film_percent": 18, "width_of_hyperbolic_range_eV": 0.0, "absorption_of_a_small_sphere_in_water_um2_per_um3": {"400 to 700 nm": 11, "700 to 1350 nm": 5.6}, "mean_interband_ε2_from_800_to_2500_nm": 31}, "structure": {"cell": {"a": 3.308, "c": 6.399}, "sites": [["Hf", "1a", 0, 0, 0], ["Ti", "1a", 0, 0, 0.4668], ["Mo", "1b", 0.5, 0.5, 0.2494], ["Au", "1b", 0.5, 0.5, 0.7271]], "relaxed_in": "r²SCAN", "starting_structure": "a calculated one from the Alexandria database"}, "ground_state": {"method": "r²SCAN", "program": "dft", "energy_above_hull_meV_per_atom": 12, "magnetic_order": "none"}, "notes_on_the_results": {"notes": ["The free electrons' plasma energy is 4.55 eV (4.7 across c and 4.3 along c). The mean ε₁ first rises through zero at 1.43 eV, but with an ε₂ of 20 that is too damped to count as a plasmon. The lowest zero that is sharp, or has little loss, is the plasmon at 13.13 eV.", "Up to 8 eV, the mean ε₂ of the transitions between bands has a local peak of 26 at 2.2 eV. It is already over 1 at 0.3 eV, the lowest energy that is looked at, so no onset is given. A clear window, in which it stays under 1 just above the plasmon, is looked for only where the plasmon lies under 5 eV.", "Between 0.5 and 5 eV, a small sphere of it in water absorbs with its most prominent peak at 1.48 eV, where its cross-section for each volume is 8.0 μm² per μm³ and ε is −0.20 + 14i for the polarisation that absorbs most. By 5 eV that cross-section has risen further, to 59. The sphere's plasmon needs ε₁ near −3.5 and a small ε₂.", "From 3.24 eV to 3.97 eV, ε₁ is negative for one polarisation and positive for another, and that is the widest of several such stretches. But to count as hyperbolic it has to be larger in size than ε₂ in both, and no such range is 0.05 eV wide. Within that stretch it comes nearest at 3.41 eV, where ε is −1.6 + 19i across c and 1.4 + 17i along c."]}, "run_times": {"this_property": ["r²SCAN single point with independent-particle optics (4 atoms, 810 k-points, 405-point k-mesh for the optics, 74 bands, k·p interpolation between the k-points): 73 s on 4 vCPUs (AMD EPYC)."]}}